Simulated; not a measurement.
{"material": "A free film of polar orthorhombic (Pca2₁) HfO2 with (001) faces, 6 layers of cations thick, at its crystal's own lattice, with 1 × (Cl⁻ added on the polarisation's positive face and H⁺ added on its negative one) in the cell", "series": ["A free film of polar orthorhombic (Pca2₁) HfO2 with (001) faces, 6 layers of cations thick, at its crystal's own lattice. What changes is what cancels the polarisation's bound charge.", "A free film of a compound in the phase polar orthorhombic (Pca2₁) with (001) faces, 6 layers of cations thick, at its crystal's own lattice, with 1 × (Cl⁻ added on the polarisation's positive face and H⁺ added on its negative one) in the cell. What changes is the compound."], "method": "Plane-wave PAW DFT in VASP 6.6.1, with static nuclei and a 600 eV cutoff, on a neutral periodic film of Hf12O24HCl with 14 Å of vacuum and a dipole correction. It was cut from the crystal's r²SCAN+rVV10 structure (indexed on a cell of 5.225, 5.015 and 5.038 Å at 90.0°, 90.0° and 90.0°), with a face of 5.015 × 5.225 Å at 90.0°. Energies are on a 2×2 k-mesh that is shifted off Γ. Levels are on a 2×2 one with Γ, which can miss a band's edge, and so are HSE06's energies, as differences from r²SCAN+rVV10's. One-shot HSE06 is HSE06's energy and levels on r²SCAN+rVV10's orbitals, without self-consistency. There is no vibrational energy, substrate or electrode. The learned potential PET-MAD, with an electrostatic term of ours, relaxed 738 arrangements of a face on 1 cut of the crystal, with the inside held, and then 24 whole films. With its steps, r²SCAN+rVV10 relaxed 2 structures, and this is the lowest that keeps the phase. The others ended +0.01 eV from it. No larger cell was searched, and no other phase unless the film fell into it. Every atom was free, with no symmetry. The other functionals' values are single points on that structure and on its crystal's. By our own marks, a film keeps its phase if at most a twentieth of its middle layers' bonds break, as few are new, and as vectors they lie within 0.35 Å of the crystal's on average. A bond that moves by over 1.2 Å counts as broken.", "known_errors": ["We have no measured energy for this sort of ending.", "The crystals' ionisation energies in HSE06, one-shot or self-consistent, against 9 from photoemission on oxides and GaN: 7% off on average (our mark is 10%), and 3 are too large in size; the changes between them are 71% off (mark 50%), and 24 of 27 go the right way. This missed our marks.", "A search with twice the effort, from another seed, found a lower form, by over 0.02 J/m², in 3 of 34 films with an ending or moved ions that keep their phase. The largest gain was 0.09 J/m², or 8% of their mean surface energy.", "The records give the forms so found, but a film with no such start may have missed as much.", "With hydrogen on the faces, the levels depend on which of several nearly tied arrangements is lowest. In 33 of our first 94 watered films with several forms, those within 0.1 eV of each other differed by over 0.5 eV in the vacuum's step, and by up to 1.9 eV, or 30% of an ionisation energy.", "In PBEsol, Quantum ESPRESSO's energies for each area differ from VASP's by 1.1% on average, in 82 of our bare films.", "On average over the 348 of our bare HfO2 films that had both, one-shot HSE06 differs from self-consistent HSE06 by 0.3% in the energy for each area, +0.05 eV (+0.6%) in the ionisation energy and +0.13 eV (+2.5%) in the gap.", "Another code, our DFT code, with its own PAW files, puts the polar, antipolar and tetragonal crystals' r²SCAN+rVV10 energies over the monoclinic's within 2.1 meV per cation of VASP's, and within 3.5%."], "doubts": ["Some of these results are doubtful; see the notes after them."], "thickness_at_the_crystal's_density_nm": 1.51, "r²SCAN+rVV10_phase": "Of the 42 bonds that its middle has as cut, it has broken 0, and it has made 0 new. As vectors they lie 0.07 Å from the crystal's. The coordination there is 6.8. So it keeps its phase.", "energies": {"about": "The film's energy over that of its crystal and the gases, for the area of its two faces, so it's their mean. The cell takes up 1 HCl, as free molecules at 0 K.", "surface_energy_J_per_m2": {"r²SCAN+rVV10": 1.455, "r²SCAN": 1.274, "PBEsol": 1.185, "LDA": 1.295, "one-shot HSE06": 1.175, "HSE06": 1.171, "spread_as_percent_of_the_main_value": 20}, "the_compound's_usual_phase": "monoclinic (P2₁/c)", "the_film's_energy_over_that_phase's_crystal_and_the_gases_meV_per_cation": {"r²SCAN+rVV10": 441.4, "r²SCAN": 408.8, "PBEsol": 383.0, "LDA": 401.4, "one-shot HSE06": 392.1, "HSE06": 391.5}, "its_own_crystal's_part_of_that_meV_per_cation": {"r²SCAN+rVV10": 44.8, "r²SCAN": 61.7, "PBEsol": 60.0, "LDA": 48.6, "one-shot HSE06": 71.9, "HSE06": 72.4}, "energy_of_the_change_from_the_bare_film_eV": {"for": "each pair of charges", "r²SCAN+rVV10": -1.424, "r²SCAN": -0.968, "PBEsol": -1.022, "LDA": -1.69, "one-shot HSE06": -0.679, "HSE06": -0.672, "methods_agree_on_the_sign": "yes"}}, "r²SCAN+rVV10_stress": {"about": "The film's stress beyond its crystal's, as the mean of its two faces. It's positive where a face would shrink, and x is along the cell's first axis.", "surface_stress_N_per_m": {"xx": 0.93, "yy": -1.71, "xy": -1.08}}, "r²SCAN+rVV10_polarisation": {"the_crystal's_bound_charge_by_formal_charges": "0.91 e on each face of the cell (56 μC/cm²), positive on the bottom", "opposite_charge_of_the_moved_ions_e": 1, "cations'_mean_shift_against_the_anions_along_x_y_and_the_normal_A": {"in_the_crystal": [0.0, 0.0, -0.287], "in_the_film's_middle": [0.006, -0.001, -0.32]}, "about_that_shift": "The film's is the crystal's, plus the mean change in each middle cation's offset from the centre of the 8 anions that are its nearest in the unstrained crystal.", "that_shift_in_the_middle_along_the_crystal's_as_percent_of_it": 111}, "levels_eV": {"the_top's_vacuum_over_the_bottom's": {"r²SCAN+rVV10": -0.38, "r²SCAN": -0.4, "PBEsol": -0.39, "LDA": -0.35, "HSE06": -0.45}, "about_the_edges": "Against the vacuum beside each face. The film's own edges are its last filled and first empty levels, wherever in the film they lie. The crystal's edges are those of the bulk, placed by the mean potential at the middle layers' cations, so they leave out surface states and confinement.", "the_film's_own_edges": {"r²SCAN+rVV10": {"top": {"ionisation_energy": 6.4, "electron_affinity": 2.68}, "bottom": {"ionisation_energy": 6.8, "electron_affinity": 3.08}, "gap": 3.72}, "one-shot HSE06": {"top": {"ionisation_energy": 7.19, "electron_affinity": 2.2}, "bottom": {"ionisation_energy": 7.59, "electron_affinity": 2.6}, "gap": 4.99}, "HSE06": {"top": {"ionisation_energy": 7.14, "electron_affinity": 2.2}, "bottom": {"ionisation_energy": 7.6, "electron_affinity": 2.65}, "gap": 4.95}}, "the_crystal's_edges": {"r²SCAN+rVV10": {"top": {"ionisation_energy": 6.88, "electron_affinity": 1.88}, "bottom": {"ionisation_energy": 7.28, "electron_affinity": 2.27}, "gap": 5.01}, "one-shot HSE06": {"top": {"ionisation_energy": 7.64, "electron_affinity": 1.36}, "bottom": {"ionisation_energy": 8.03, "electron_affinity": 1.76}, "gap": 6.27}, "HSE06": {"top": {"ionisation_energy": 7.57, "electron_affinity": 1.39}, "bottom": {"ionisation_energy": 8.02, "electron_affinity": 1.85}, "gap": 6.18}}}, "r²SCAN+rVV10_structure": {"about": "Coordinations are Hoppe's effective ones, with their weighted bond lengths. An anion's charge is Bader's, with its hydrogens'. A face's anions are those down to 1.2 Å under its outer layer of cations.", "space_group_within_0.05_A": "P1", "its_cut_leaves_two_like_faces": false, "the_crystal": {"coordination": 6.8, "bond_A": 2.131, "bader_charge_e": 2.66, "anions": ["4 O on 3 cations at 2.10 Å, -1.32 e", "4 O on 4 cations at 2.17 Å, -1.34 e"]}, "layers_of_cations_from_the_top": {"coordination": [5.8, 6.7, 6.8, 6.8, 7.1, 5.5], "bond_A": [2.096, 2.132, 2.132, 2.132, 2.144, 2.097], "bader_charge_e": [2.62, 2.66, 2.66, 2.66, 2.66, 2.59]}, "spacings_between_them_A": [2.487, 2.529, 2.502, 2.493, 2.352], "their_changes_from_the_crystal's_percent": [-1.3, 0.4, -0.7, -1.0, -6.6], "each_face's_anions_and_any_foreign_ones_inside": {"top": ["1 O on 2 cations at 2.00 Å, -1.25 e", "2 O on 3 cations at 2.16 Å, -1.35 e", "1 OH on 2 cations at 2.16 Å, -0.67 e"], "bottom": ["1 Cl on 2 cations at 2.66 Å, -0.70 e", "1 O on 2 cations at 1.98 Å, -1.27 e", "1 O on 3 cations at 2.11 Å, -1.26 e", "2 O on 4 cations at 2.18 Å, -1.35 e"]}, "cell_A": [[5.015, 0.0, 0.0], [0.0, 5.225, 0.0], [0.0, 0.0, 30.2]], "fractional_positions": {"H": "0.5588 0.3952 0.7685", "O": "0.4753 0.2779 0.7480; 0.5093 0.7687 0.7434; 0.9225 0.3640 0.6863; 0.0556 0.8616 0.6850; 0.4477 0.2314 0.6637; 0.5325 0.7358 0.6607; 0.0724 0.6224 0.6006; 0.9163 0.1220 0.6001; 0.4524 0.2569 0.5807; 0.5369 0.7574 0.5797; 0.9155 0.3693 0.5179; 0.0727 0.8665 0.5178; 0.5372 0.7326 0.4965; 0.4490 0.2329 0.4965; 0.9048 0.1116 0.4381; 0.0771 0.6162 0.4350; 0.5389 0.7497 0.4137; 0.4467 0.2528 0.4121; 0.9042 0.3778 0.3600; 0.1045 0.8995 0.3591; 0.5722 0.7472 0.3308; 0.4677 0.2380 0.3261; 0.1324 0.5926 0.2944; 0.9286 0.1237 0.2750", "Hf": "0.6970 0.0140 0.7050; 0.2870 0.5378 0.7035; 0.7371 0.4565 0.6228; 0.2578 0.9625 0.6211; 0.2656 0.5272 0.5384; 0.7242 0.0276 0.5379; 0.7284 0.4601 0.4553; 0.2604 0.9571 0.4553; 0.7293 0.0267 0.3748; 0.2707 0.5327 0.3707; 0.7723 0.4574 0.2950; 0.2529 0.9505 0.2947", "Cl": "0.5556 0.7192 0.2315"}}, "notes_on_the_results": {"doubts": ["The bare film leaves this phase, so the energy of the change from it includes that, and is only rough. "]}, "run_times": ["a crystal's r²SCAN+rVV10 relaxation in VASP, with steps from PET-MAD (12 atoms): 430 s on 8 vCPUs (AMD EPYC).", "a search of the faces with the learned potential PET-MAD, 5 runs (36 to 38 atoms): 210 to 597 s each on 16 vCPUs (AMD EPYC, Intel Xeon).", "a film's r²SCAN+rVV10 relaxation in VASP, with steps from PET-MAD, 12 runs (36 to 38 atoms): 500 to 2,202 s each on 16 vCPUs (AMD EPYC, Intel Xeon).", "relaxations with the learned potential PET-MAD, 2 runs (36 to 38 atoms): 22 to 85 s each on 8 vCPUs (Intel Xeon).", "a film's single points in VASP, in r²SCAN+rVV10, r²SCAN, PBEsol and the LDA, with Bader's charges by critic2, 2 runs (36 to 38 atoms): 592 to 613 s each on 16 vCPUs (AMD EPYC).", "a film's one-shot HSE06 single point in VASP, after one in r²SCAN+rVV10, 2 runs (36 to 38 atoms): 302 to 367 s each on 16 vCPUs (AMD EPYC).", "a film's HSE06 single point in VASP, after one in r²SCAN+rVV10, 2 runs (36 to 38 atoms): 1,267 to 1,818 s each on 32 vCPUs (AMD EPYC).", "a crystal's single points in VASP, in r²SCAN+rVV10, r²SCAN, PBEsol and the LDA, with Bader's charges by critic2, 2 runs (12 atoms): 144 to 257 s each on 8 vCPUs (AMD EPYC).", "a crystal's one-shot HSE06 single point in VASP, after one in r²SCAN+rVV10, 3 runs (12 atoms): 109 to 135 s each on 8 vCPUs (AMD EPYC).", "a crystal's HSE06 single point in VASP, after one in r²SCAN+rVV10 (12 atoms): 427 s on 16 vCPUs (AMD EPYC).", "a crystal's HSE06 single point in VASP, after one in r²SCAN+rVV10, 2 runs (12 atoms): 583 to 599 s each on 32 vCPUs (AMD EPYC).", "a crystal's r²SCAN+rVV10 relaxation in VASP, with steps from PET-MAD (12 atoms): 473 s on 16 vCPUs (AMD EPYC).", "a crystal's single points in VASP, in r²SCAN+rVV10, r²SCAN, PBEsol and the LDA, with Bader's charges by critic2 (12 atoms): 176 s on 16 vCPUs (AMD EPYC).", "a film's relaxation in VASP, with steps from PET-MAD, with no result: 3,354 s on 16 vCPUs (Intel Xeon).", "a molecule's r²SCAN+rVV10 relaxation in VASP, and its single points in the other functionals (2 atoms): 239 s on 16 vCPUs (AMD EPYC)."]}